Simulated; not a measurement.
{"formula": "MoSeS", "space_group": "P-3m1", "property": "point defect", "of": {"defect": "Tm on Mo's site"}, "method": {"name": "HSE06 supercell at one k-point, with the atoms held where r²SCAN+rVV10 left them after a search in PBEsol, and corrected for its size, with the 4f electrons of Tm held in the core, as many as Tm³⁺ has", "program": "VASP 6.6.1, with our DFT code for the band gap and the permittivities, and pydefect 0.10.1 for the correction", "known_error": "This sort of defect wasn't checked systematically, but donors' levels deeper than 0.1 eV were 0.3 eV from measured ones on average, and anion vacancies' 0.5 eV; any level at which the 4f shell of Tm gains or loses an electron is missing, and so is any charge that needs one."}, "notes": ["Charges from +1 to −1 were calculated, in a supercell of 54 atoms whose images lie 9.7 Å apart. There, at one mean-value k-point, away from Γ, VASP relaxed eleven defect structures with PBEsol, and then, with r²SCAN+rVV10, the best at each charge that the defect held. A relaxation stops, often at its first step in the second functional, once it is predicted to gain under 4 meV more in the first or 8 meV in the second, and that gain is counted. One that runs out of steps may have up to 50 meV left. The size correction (after Kumagai and Oba) uses a static permittivity of 6.3 to 15.8 by axis.", "No charge more negative than −1 was calculated, though it may reach one, so a level may be missing. This Tm has three valence electrons fewer than the Mo that it replaces, so the defect could take electrons as far as a charge of −3, and may well have further acceptor levels. Only the nearest neighbours are listed, so longer bonds may be left out."], "caution": "Some of these results are doubtful; see the notes after them.", "values": {"host_band_gap_eV": 1.26, "stable_charges": [0, -1], "further_charges_may_be_stable": true, "transition_levels": [{"charges": "0/-1", "above_valence_band_eV": 0.23, "below_conduction_band_eV": 1.03}]}, "structure": {"cell": {"a": 3.238, "c": 12.775}, "sites": [["Mo", "2d", "1/3", "2/3", 0.2401], ["Se", "2d", "1/3", "2/3", 0.6276], ["S", "2d", "1/3", "2/3", 0.8791]], "relaxed_in": "r²SCAN+rVV10", "starting_structure": "a calculated one from the Open Quantum Materials Database"}, "ground_state": {"method": "r²SCAN+rVV10", "program": "our DFT code", "energy_above_hull_meV_per_atom": 10, "magnetic_order": "none"}, "notes_on_the_results": {"notes": ["VASP then ran HSE06 on three of the defect's structures and on the perfect cell, with the atoms held. Those are the states that were stable in r²SCAN or might become so, and the hybrid hasn't tested any other charge. The valence-band top is the perfect cell's highest level, moved by r²SCAN's step from its k-point to the true top, and the gap of 1.3 eV is HSE06's by our DFT code.", "As the Fermi level rises through the gap, the defect's charge goes from 0 to −1. (0/−1) lies 0.23 eV above the valence-band top and 1.03 eV below the conduction-band bottom. No positive state was found to be stable in the gap.", "Counting from the valence-band top, the study from r²SCAN+rVV10's energies, in the same gap, has (0/−1) at 0.25 eV.", "At a charge of −1, it has 3 S at 2.53 to 2.56 Å and 3 Se at 2.70 Å, where Mo had 3 S at 2.41 Å and 3 Se at 2.52 Å. At a charge of 0, with one unpaired electron and 87% of the atoms' spin on six Mo, it has 3 S at 2.53 Å and 3 Se at 2.70 Å, where Mo had 3 S at 2.41 Å and 3 Se at 2.52 Å.", "In HSE06 some of the charge is in a band at a charge of +1, so that state is left out.", "The 4f electrons of Tm are held in the core, so any band edge, level or trapping that they would bring is left out. Not every starting structure settled in the search for a distortion that traps a hole at a charge of −1, so a lower state at a charge of 0 may have been missed.", "In r²SCAN another spin lay about as low at a charge of 0 and −1. The hybrid wasn't run with that spin, so such a charge may be more stable than it seems here.", "The remaining notes are on the crystal's structure and ground state.", "At its size, the gap in r²SCAN+rVV10 is typically 20 to 40% too narrow, by our tests, and can be under half the real one."]}, "run_times": {"this_property": ["Our DFT code, r²SCAN single point, 2 runs (6 atoms): 5 s (98 k-points) and 9 s (432 k-points) on 4 vCPUs.", "Our DFT code, r²SCAN single point with band energies, 3 runs (6 atoms, 225 k-points): from 5 s (bands at 21 k-points) to 13 s (bands at 179 k-points) on 4 vCPUs (AMD EPYC), summing to 26 s.", "Our DFT code, HSE06 single point with band energies (6 atoms, 225 k-points, bands at 1 k-point): 59 s on 16 vCPUs (AMD EPYC).", "Our DFT code, HSE06 single point (6 atoms, 225 k-points): 38 s on 16 vCPUs (AMD EPYC).", "Our DFT code, r²SCAN single point with band energies (6 atoms, 225 k-points, bands at 4 k-points): 6 s on 4 vCPUs (AMD EPYC).", "Our DFT code, r²SCAN DFPT Γ-point phonons, permittivity and Born charges with their ground state (6 atoms, 225 k-points, further k-points of its own for the field's response): 25 s on 16 vCPUs (AMD EPYC).", "pydefect, finite-size charge corrections, 14 runs: 2 s each on 4 vCPUs, summing to 28 s.", "Its runs, timed or not, include those on the perfect crystal, and the semilocal search for the defect's structures."]}}